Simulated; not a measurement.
{"material": "amorphous La₀.₈Zr₀.₂O₁.₆ on Si₃Ge", "family": "amorphous insulators on silicon, germanium and other cubic channels", "design": {"channel": "Si3Ge", "host": "La", "guest": "Zr", "share": 0.2, "nitrogen": 0}, "what": "one periodic stack of amorphous La₀.₈Zr₀.₂O₁.₆ and Si₃Ge(001), with two interfaces", "formula": "La32Zr8Ge24O80Si64", "method": "A stack is periodic, with two abrupt interfaces on Si₃Ge(001), and has no native oxide, interlayer, hydrogen or fixed charge. The insulator has just enough extra anions to take the electrons of the faces' cut bonds. The channel is an unstrained, ordered cell of eight atoms, and not a random alloy. The insulator was melted and quenched between the faces by the learned potential PET-MAD, with every mass set to 25 u, under restraints that keep the channel whole, its back bonds free of anions, the anions apart and the film unpolarised. Then r²SCAN relaxed it for up to about eight steps at one k-point, with the channel's inner planes held, and lined up the two sides by the potentials at their atoms. The insulator's edges are medians over 6 cells of the glass alone, which PET-MAD quenched and r²SCAN relaxed. They are from PBE0 with 1/ε∞ of exact exchange, in one snapshot of PET-MAD's zero-point and 300 K vibrations. The channel's edges are HSE06's at r²SCAN's lattice, with the valence edge raised as spin–orbit coupling raises r²SCAN's. The code is our DFT code, but for the channel's lattice and spin–orbit shift and the glass's ε∞, which are VASP's.", "check_against_measurements": {"summary": "This method failed its check, against internal photoemission from one group on 12 channels and photoemission from seven groups on silicon. Between channels, a change in the insulator's conduction edge over the channel's valence edge was 0.68 eV off (root mean square), where 0.5 was allowed and predicting no change gives 0.70. A change of insulator was 0.69 eV off for electrons, against 0.64, and 0.87 for holes, against 0.92. Without silica, both were about twice as far off as predicting no change. Against internal photoemission, the conduction edges of insulators other than silica lay 0.5 eV too low on silicon, on average, and 0.5 eV too high on germanium. Barriers for holes were 0.7 eV too high on average, and Al₂O₃'s and HfO₂'s on silicon 0.9 to 2.3 eV too high. Nine of the alloy channels weren't compared, SiGe among them. The channel's gap, which the barrier for electrons subtracts, is unchecked, as are the density, the permittivity and the bonds.", "properties": {}}, "caveats": ["The potential feels no long-range field, and it sets where the ions near the interface end up, and so the interface's dipole. Melting eight pairs again in r²SCAN moved their mean barriers by up to 0.7 eV, and the standard errors leave that out.", "A stack has a gap if r²SCAN gives it over 0.3 eV at its one k-point. The others are averaged in, and the mean is unsound if they are the majority.", "By our own rule, a cell is partly crystallised if its cations' strongest Bragg peak is over half a perfect crystal's. Glassy ones have 0.15 to 0.4 of it, and some lie between.", "The hybrid's gaps of these glasses can miss those of real films by about 2 eV either way. Silica's is 9.9 eV against a measured 8.9 (Afanas'ev and Stesmans, 2000)."], "against_photoemission": "This very pair wasn't compared. In the check's AlLaO₃ on Si, the insulator's conduction edge over the channel's valence edge is within 0.1 eV of one group's measured value, and the barrier for holes is 0.36 eV above what follows from that group's gap of the insulator. In the check's LaLuO₃ on Si, the insulator's conduction edge over the channel's valence edge is 0.12 eV below one group's measured value, and the barrier for holes is 0.21 eV above what follows from that group's gap of the insulator. In the check's LaScO₃ on Si, the insulator's conduction edge over the channel's valence edge is 0.18 eV below one group's measured value, and the barrier for holes is within 0.1 eV of what follows from that group's gap of the insulator. This design may miss by another amount.", "this_stack": {"electron_barrier_ev": 1.79, "hole_barrier_ev": 2.769, "r2scan_gap_at_one_k_point_ev": 1.199}, "mean_of_all_stacks": {"electron_barrier_ev": 2.069, "hole_barrier_ev": 2.49, "percent_with_a_gap": 100.0}, "partly_crystallised": false, "strongest_bragg_peak_of_the_cations": 0.249, "mean_atom_of_the_channel_faces": {"bonds_to_insulator_anions": 2.062, "bonds_to_insulator_cations": 0.0, "bonds_along_the_face": 0.0, "share_with_under_four_bonds": 0.0}, "largest_force_left_ev_angstrom": 0.033, "quench_ps": 14.4, "structure_from_learned_potential": {"lattice_angstrom": [[10.99, 0.0, 0.0], [0.0, 10.99, 0.0], [0.0, 0.0, 31.606]], "sites_fractional": [["Si", 0.9805, 0.9769, 0.4337], ["Si", 0.288, 0.2778, 0.4349], ["Si", 0.9938, 0.4943, 0.4426], ["Si", 0.2798, 0.7735, 0.4306], ["Si", 0.4785, 0.9805, 0.4341], ["Si", 0.7812, 0.2845, 0.4423], ["Si", 0.4876, 0.4993, 0.432], ["Si", 0.7671, 0.7672, 0.4321], ["Ge", 0.1279, 0.378, 0.3966], ["Si", 0.3823, 0.1292, 0.3917], ["Ge", 0.1269, 0.8755, 0.3911], ["Si", 0.3823, 0.6338, 0.3879], ["Ge", 0.6337, 0.3779, 0.3953], ["Si", 0.8786, 0.1349, 0.3964], ["Ge", 0.6215, 0.8743, 0.3913], ["Si", 0.8854, 0.6261, 0.3938], ["Si", 0.0031, 0.2521, 0.3502], ["Ge", 0.2523, 0.0066, 0.3477], ["Si", 0.0023, 0.7492, 0.3478], ["Ge", 0.2499, 0.5027, 0.3483], ["Si", 0.507, 0.2529, 0.3488], ["Ge", 0.7527, 0.0074, 0.3496], ["Si", 0.5047, 0.7525, 0.3453], ["Ge", 0.7555, 0.5043, 0.3489], ["Si", 0.1236, 0.1264, 0.3043], ["Si", 0.3764, 0.3736, 0.3043], ["Si", 0.1236, 0.6264, 0.3043], ["Si", 0.3764, 0.8736, 0.3043], ["Si", 0.6236, 0.1264, 0.3043], ["Si", 0.8764, 0.3736, 0.3043], ["Si", 0.6236, 0.6264, 0.3043], ["Si", 0.8764, 0.8736, 0.3043], ["Si", 0.9986, 0.0014, 0.2617], ["Si", 0.2514, 0.2486, 0.2617], ["Si", 0.9986, 0.5014, 0.2617], ["Si", 0.2514, 0.7486, 0.2617], ["Si", 0.4986, 0.0014, 0.2617], ["Si", 0.7514, 0.2486, 0.2617], ["Si", 0.4986, 0.5014, 0.2617], ["Si", 0.7514, 0.7486, 0.2617], ["Ge", 0.1236, 0.3736, 0.2183], ["Si", 0.3764, 0.1264, 0.2183], ["Ge", 0.1236, 0.8736, 0.2183], ["Si", 0.3764, 0.6264, 0.2183], ["Ge", 0.6236, 0.3736, 0.2183], ["Si", 0.8764, 0.1264, 0.2183], ["Ge", 0.6236, 0.8736, 0.2183], ["Si", 0.8764, 0.6264, 0.2183], ["Si", 0.9986, 0.2486, 0.1739], ["Ge", 0.2514, 0.0014, 0.1739], ["Si", 0.9986, 0.7486, 0.1739], ["Ge", 0.2514, 0.5014, 0.1739], ["Si", 0.4986, 0.2486, 0.1739], ["Ge", 0.7514, 0.0014, 0.1739], ["Si", 0.4986, 0.7486, 0.1739], ["Ge", 0.7514, 0.5014, 0.1739], ["Si", 0.1236, 0.1264, 0.1304], ["Si", 0.3764, 0.3736, 0.1304], ["Si", 0.1236, 0.6264, 0.1304], ["Si", 0.3764, 0.8736, 0.1304], ["Si", 0.6236, 0.1264, 0.1304], ["Si", 0.8764, 0.3736, 0.1304], ["Si", 0.6236, 0.6264, 0.1304], ["Si", 0.8764, 0.8736, 0.1304], ["Si", 0.9995, 0.9988, 0.0866], ["Si", 0.2483, 0.2542, 0.0894], ["Si", 0.9985, 0.5, 0.0888], ["Si", 0.2549, 0.7469, 0.0861], ["Si", 0.4995, 0.998, 0.0874], ["Si", 0.7579, 0.2431, 0.0876], ["Si", 0.4994, 0.4975, 0.086], ["Si", 0.7466, 0.7546, 0.0873], ["Ge", 0.1184, 0.371, 0.0448], ["Si", 0.3719, 0.1301, 0.0483], ["Ge", 0.1229, 0.8673, 0.042], ["Si", 0.3775, 0.6226, 0.0408], ["Ge", 0.6274, 0.3621, 0.044], ["Si", 0.8732, 0.1161, 0.0417], ["Ge", 0.6193, 0.873, 0.0405], ["Si", 0.8785, 0.6298, 0.0475], ["Si", 0.0164, 0.2267, 0.0016], ["Ge", 0.2402, 0.0203, 0.0013], ["Si", 0.0062, 0.7311, 0.9997], ["Ge", 0.2217, 0.517, 0.9978], ["Si", 0.5061, 0.2276, 0.0024], ["Ge", 0.7269, 0.0161, 0.9867], ["Si", 0.5193, 0.7215, 0.9961], ["Ge", 0.7488, 0.5115, 0.003], ["La", 0.0423, 0.7155, 0.6312], ["La", 0.9036, 0.1291, 0.6165], ["O", 0.7828, 0.327, 0.6005], ["O", 0.0077, 0.2553, 0.5592], ["O", 0.3867, 0.3902, 0.4444], ["O", 0.5828, 0.1126, 0.9811], ["O", 0.4604, 0.308, 0.9625], ["O", 0.0756, 0.7415, 0.5555], ["O", 0.1076, 0.6328, 0.9796], ["O", 0.2617, 0.0276, 0.7451], ["O", 0.3856, 0.393, 0.6505], ["La", 0.6829, 0.2913, 0.9237], ["O", 0.3954, 0.0063, 0.8432], ["La", 0.6341, 0.0268, 0.7088], ["O", 0.9987, 0.0865, 0.6851], ["O", 0.632, 0.624, 0.9856], ["La", 0.0004, 0.6032, 0.7428], ["O", 0.8703, 0.8755, 0.4434], ["O", 0.5498, 0.2516, 0.7092], ["O", 0.6082, 0.4824, 0.8871], ["O", 0.7626, 0.7444, 0.5702], ["O", 0.8193, 0.6531, 0.7744], ["La", 0.4286, 0.3864, 0.5258], ["O", 0.437, 0.6437, 0.6925], ["O", 0.1584, 0.5187, 0.8557], ["La", 0.3794, 0.6083, 0.6219], ["O", 0.3219, 0.7982, 0.7836], ["La", 0.4943, 0.9675, 0.9177], ["Zr", 0.8623, 0.4526, 0.6489], ["O", 0.6697, 0.7521, 0.8506], ["Zr", 0.3303, 0.1656, 0.7162], ["Zr", 0.6982, 0.3492, 0.7309], ["La", 0.5231, 0.8674, 0.8086], ["O", 0.2849, 0.8065, 0.6369], ["O", 0.5297, 0.5158, 0.5724], ["La", 0.3972, 0.4675, 0.7266], ["O", 0.1094, 0.2418, 0.8791], ["O", 0.2254, 0.6984, 0.4699], ["La", 0.5749, 0.2998, 0.629], ["Zr", 0.256, 0.6439, 0.8129], ["O", 0.8855, 0.6232, 0.6756], ["O", 0.8025, 0.1191, 0.95], ["O", 0.0749, 0.7859, 0.7062], ["O", 0.5704, 0.9118, 0.5663], ["O", 0.9847, 0.3119, 0.6525], ["O", 0.6858, 0.3254, 0.7953], ["La", 0.8293, 0.1579, 0.8064], ["O", 0.2081, 0.5202, 0.7645], ["O", 0.5003, 0.222, 0.5644], ["O", 0.4145, 0.0433, 0.6752], ["O", 0.314, 0.0263, 0.9505], ["Zr", 0.7245, 0.8878, 0.6096], ["O", 0.0273, 0.9945, 0.4821], ["La", 0.5708, 0.7008, 0.5326], ["O", 0.0714, 0.9132, 0.8742], ["Zr", 0.996, 0.248, 0.7166], ["Zr", 0.9579, 0.9259, 0.7121], ["O", 0.5435, 0.0338, 0.4751], ["O", 0.8865, 0.3901, 0.4541], ["O", 0.6886, 0.9053, 0.9452], ["La", 0.1786, 0.3634, 0.6241], ["O", 0.3505, 0.7131, 0.5518], ["O", 0.8063, 0.4915, 0.9504], ["O", 0.3579, 0.3276, 0.8674], ["La", 0.4999, 0.1988, 0.8239], ["O", 0.6209, 0.0537, 0.7866], ["O", 0.9846, 0.9666, 0.7742], ["O", 0.952, 0.5191, 0.5974], ["O", 0.2223, 0.0786, 0.585], ["O", 0.2998, 0.7208, 0.8712], ["O", 0.7371, 0.2524, 0.49], ["O", 0.3744, 0.8788, 0.4485], ["O", 0.8914, 0.411, 0.7191], ["O", 0.7318, 0.729, 0.4803], ["O", 0.6118, 0.8251, 0.6523], ["O", 0.0241, 0.2512, 0.779], ["La", 0.2729, 0.2456, 0.9265], ["O", 0.8987, 0.8957, 0.639], ["La", 0.8835, 0.8171, 0.8229], ["O", 0.1194, 0.127, 0.9826], ["O", 0.602, 0.5089, 0.7467], ["La", 0.9627, 0.085, 0.9057], ["La", 0.747, 0.7059, 0.9213], ["O", 0.5204, 0.5464, 0.4795], ["La", 0.3363, 0.8348, 0.7086], ["O", 0.841, 0.0061, 0.8535], ["La", 0.6449, 0.0955, 0.5324], ["La", 0.9802, 0.4278, 0.9013], ["La", 0.1064, 0.7272, 0.9015], ["La", 0.884, 0.4075, 0.5408], ["O", 0.7884, 0.8803, 0.7225], ["O", 0.034, 0.5385, 0.49], ["O", 0.5377, 0.8482, 0.7377], ["La", 0.3816, 0.9618, 0.6038], ["O", 0.9151, 0.6503, 0.8799], ["O", 0.5703, 0.1496, 0.8893], ["O", 0.8061, 0.1875, 0.728], ["O", 0.3573, 0.2697, 0.7693], ["O", 0.4686, 0.7545, 0.9495], ["Zr", 0.199, 0.6376, 0.5281], ["La", 0.1366, 0.1268, 0.5251], ["La", 0.9023, 0.8245, 0.5221], ["O", 0.9424, 0.7885, 0.9584], ["O", 0.2654, 0.2377, 0.4837], ["La", 0.1923, 0.3394, 0.8165], ["O", 0.8288, 0.9956, 0.5577], ["O", 0.2516, 0.4757, 0.5561], ["La", 0.6567, 0.5435, 0.8186], ["O", 0.9853, 0.2985, 0.9586], ["O", 0.696, 0.0789, 0.6311], ["O", 0.8497, 0.2829, 0.8756], ["O", 0.1879, 0.2652, 0.6983], ["O", 0.2452, 0.4617, 0.9453], ["La", 0.1862, 0.9463, 0.8113], ["O", 0.1783, 0.554, 0.6468], ["La", 0.672, 0.6912, 0.707], ["O", 0.4309, 0.5624, 0.8174], ["O", 0.6876, 0.4421, 0.6707], ["O", 0.0882, 0.7357, 0.8071], ["La", 0.4072, 0.5363, 0.895]]}, "structure_after_r2scan": {"lattice_angstrom": [[10.99, 0.0, 0.0], [0.0, 10.99, 0.0], [0.0, 0.0, 31.606]], "sites_fractional": [["Si", 0.9772, 0.9752, 0.4334], ["Si", 0.2816, 0.2787, 0.434], ["Si", 0.9864, 0.4964, 0.4417], ["Si", 0.2768, 0.7713, 0.4296], ["Si", 0.4741, 0.9796, 0.4328], ["Si", 0.7792, 0.2822, 0.4414], ["Si", 0.4846, 0.4966, 0.4314], ["Si", 0.762, 0.7678, 0.4311], ["Ge", 0.1234, 0.3808, 0.3964], ["Si", 0.3772, 0.1293, 0.3917], ["Ge", 0.124, 0.8749, 0.3908], ["Si", 0.3815, 0.6327, 0.3875], ["Ge", 0.631, 0.376, 0.395], ["Si", 0.8783, 0.1345, 0.3963], ["Ge", 0.6181, 0.8751, 0.3903], ["Si", 0.8805, 0.6273, 0.3933], ["Si", 0.002, 0.2522, 0.3497], ["Ge", 0.2509, 0.0051, 0.3472], ["Si", 0.0005, 0.7481, 0.3473], ["Ge", 0.2495, 0.5021, 0.3478], ["Si", 0.5045, 0.2511, 0.3486], ["Ge", 0.7529, 0.0069, 0.3492], ["Si", 0.5032, 0.7513, 0.3447], ["Ge", 0.754, 0.5027, 0.3484], ["Si", 0.1236, 0.1264, 0.3043], ["Si", 0.3764, 0.3736, 0.3043], ["Si", 0.1236, 0.6264, 0.3043], ["Si", 0.3764, 0.8736, 0.3043], ["Si", 0.6236, 0.1264, 0.3043], ["Si", 0.8764, 0.3736, 0.3043], ["Si", 0.6236, 0.6264, 0.3043], ["Si", 0.8764, 0.8736, 0.3043], ["Si", 0.9986, 0.0014, 0.2617], ["Si", 0.2514, 0.2486, 0.2617], ["Si", 0.9986, 0.5014, 0.2617], ["Si", 0.2514, 0.7486, 0.2617], ["Si", 0.4986, 0.0014, 0.2617], ["Si", 0.7514, 0.2486, 0.2617], ["Si", 0.4986, 0.5014, 0.2617], ["Si", 0.7514, 0.7486, 0.2617], ["Ge", 0.1236, 0.3736, 0.2183], ["Si", 0.3764, 0.1264, 0.2183], ["Ge", 0.1236, 0.8736, 0.2183], ["Si", 0.3764, 0.6264, 0.2183], ["Ge", 0.6236, 0.3736, 0.2183], ["Si", 0.8764, 0.1264, 0.2183], ["Ge", 0.6236, 0.8736, 0.2183], ["Si", 0.8764, 0.6264, 0.2183], ["Si", 0.9986, 0.2486, 0.1739], ["Ge", 0.2514, 0.0014, 0.1739], ["Si", 0.9986, 0.7486, 0.1739], ["Ge", 0.2514, 0.5014, 0.1739], ["Si", 0.4986, 0.2486, 0.1739], ["Ge", 0.7514, 0.0014, 0.1739], ["Si", 0.4986, 0.7486, 0.1739], ["Ge", 0.7514, 0.5014, 0.1739], ["Si", 0.1236, 0.1264, 0.1304], ["Si", 0.3764, 0.3736, 0.1304], ["Si", 0.1236, 0.6264, 0.1304], ["Si", 0.3764, 0.8736, 0.1304], ["Si", 0.6236, 0.1264, 0.1304], ["Si", 0.8764, 0.3736, 0.1304], ["Si", 0.6236, 0.6264, 0.1304], ["Si", 0.8764, 0.8736, 0.1304], ["Si", 0.9979, 0.0008, 0.0865], ["Si", 0.2461, 0.2554, 0.0899], ["Si", 0.998, 0.4997, 0.0894], ["Si", 0.252, 0.7479, 0.0863], ["Si", 0.4994, 0.9978, 0.0878], ["Si", 0.7555, 0.2439, 0.0874], ["Si", 0.4975, 0.4972, 0.0858], ["Si", 0.7446, 0.7554, 0.0874], ["Ge", 0.1145, 0.3699, 0.0449], ["Si", 0.3675, 0.1272, 0.05], ["Ge", 0.1176, 0.8653, 0.0421], ["Si", 0.3714, 0.6213, 0.0411], ["Ge", 0.6205, 0.3578, 0.0436], ["Si", 0.8691, 0.1164, 0.0414], ["Ge", 0.6165, 0.8733, 0.04], ["Si", 0.874, 0.6264, 0.0488], ["Si", 0.0138, 0.2254, 0.0015], ["Ge", 0.237, 0.0171, 0.0032], ["Si", 0.9986, 0.7268, 0.0007], ["Ge", 0.2155, 0.516, 0.9989], ["Si", 0.4947, 0.2226, 0.0024], ["Ge", 0.7192, 0.0174, 0.9873], ["Si", 0.5145, 0.7191, 0.9977], ["Ge", 0.7431, 0.507, 0.0053], ["La", 0.0234, 0.7137, 0.6314], ["La", 0.8821, 0.1276, 0.6169], ["O", 0.763, 0.3283, 0.599], ["O", 0.0023, 0.2556, 0.5621], ["O", 0.3824, 0.3888, 0.4429], ["O", 0.5702, 0.107, 0.9814], ["O", 0.4458, 0.2993, 0.9622], ["O", 0.0604, 0.7456, 0.5551], ["O", 0.1019, 0.6306, 0.9807], ["O", 0.2278, 0.02, 0.7448], ["O", 0.3638, 0.392, 0.6472], ["La", 0.6627, 0.2925, 0.9237], ["O", 0.3767, 0.0023, 0.8435], ["La", 0.6078, 0.0241, 0.7086], ["O", 0.9757, 0.0843, 0.6857], ["O", 0.6283, 0.6217, 0.9894], ["La", 0.9757, 0.5997, 0.7426], ["O", 0.8655, 0.8756, 0.4422], ["O", 0.5282, 0.2517, 0.7077], ["O", 0.5961, 0.4924, 0.8895], ["O", 0.7468, 0.745, 0.5692], ["O", 0.795, 0.6496, 0.7749], ["La", 0.4108, 0.3941, 0.5259], ["O", 0.4112, 0.6383, 0.6925], ["O", 0.13, 0.5075, 0.8559], ["La", 0.3591, 0.6068, 0.6211], ["O", 0.2964, 0.7911, 0.7848], ["La", 0.4887, 0.9684, 0.918], ["Zr", 0.8392, 0.4528, 0.6482], ["O", 0.6448, 0.7522, 0.851], ["Zr", 0.2998, 0.156, 0.7161], ["Zr", 0.673, 0.3484, 0.7303], ["La", 0.499, 0.8633, 0.8077], ["O", 0.2569, 0.8019, 0.6369], ["O", 0.5108, 0.5248, 0.5715], ["La", 0.3676, 0.46, 0.7242], ["O", 0.0973, 0.2155, 0.8756], ["O", 0.221, 0.6964, 0.4687], ["La", 0.5537, 0.2997, 0.6282], ["Zr", 0.2316, 0.6361, 0.8137], ["O", 0.8614, 0.6223, 0.6747], ["O", 0.7897, 0.1317, 0.9531], ["O", 0.051, 0.7829, 0.7066], ["O", 0.5562, 0.9138, 0.5647], ["O", 0.9597, 0.3114, 0.6531], ["O", 0.6606, 0.3232, 0.7951], ["La", 0.8054, 0.1569, 0.806], ["O", 0.1835, 0.5166, 0.7648], ["O", 0.4917, 0.2336, 0.5611], ["O", 0.3885, 0.0356, 0.6762], ["O", 0.3076, 0.0218, 0.9522], ["Zr", 0.7053, 0.8858, 0.609], ["O", 0.0226, 0.9916, 0.482], ["La", 0.5573, 0.7045, 0.5315], ["O", 0.0459, 0.9087, 0.8751], ["Zr", 0.9703, 0.2468, 0.7164], ["Zr", 0.9328, 0.9228, 0.7117], ["O", 0.5379, 0.033, 0.474], ["O", 0.8819, 0.3901, 0.4528], ["O", 0.6871, 0.9095, 0.9444], ["La", 0.1516, 0.3658, 0.6232], ["O", 0.3359, 0.7235, 0.5518], ["O", 0.7958, 0.481, 0.9526], ["O", 0.3393, 0.322, 0.8684], ["La", 0.4768, 0.1939, 0.8236], ["O", 0.5957, 0.0493, 0.7853], ["O", 0.9576, 0.9604, 0.7741], ["O", 0.9386, 0.5161, 0.5978], ["O", 0.2227, 0.0812, 0.5825], ["O", 0.2739, 0.7084, 0.8732], ["O", 0.7384, 0.2489, 0.4894], ["O", 0.3721, 0.876, 0.4476], ["O", 0.8647, 0.4108, 0.719], ["O", 0.7238, 0.7303, 0.4791], ["O", 0.5856, 0.8154, 0.6482], ["O", 0.9982, 0.251, 0.7788], ["La", 0.2487, 0.2411, 0.9273], ["O", 0.8788, 0.8958, 0.6385], ["La", 0.8577, 0.8144, 0.8231], ["O", 0.1145, 0.1205, 0.9856], ["O", 0.5744, 0.505, 0.7464], ["La", 0.9405, 0.0816, 0.905], ["La", 0.7215, 0.6977, 0.9212], ["O", 0.5155, 0.544, 0.479], ["La", 0.3068, 0.8281, 0.7089], ["O", 0.8181, 0.0054, 0.8529], ["La", 0.6321, 0.0994, 0.5321], ["La", 0.958, 0.4273, 0.9003], ["La", 0.08, 0.7222, 0.901], ["La", 0.8757, 0.4045, 0.5405], ["O", 0.7623, 0.8763, 0.72], ["O", 0.0236, 0.542, 0.4893], ["O", 0.5112, 0.8435, 0.7362], ["La", 0.3656, 0.9496, 0.6033], ["O", 0.8877, 0.6415, 0.8801], ["O", 0.5613, 0.1466, 0.8876], ["O", 0.7819, 0.1865, 0.7274], ["O", 0.3324, 0.2594, 0.7686], ["O", 0.4738, 0.7514, 0.9495], ["Zr", 0.1856, 0.6448, 0.5276], ["La", 0.1281, 0.1288, 0.525], ["La", 0.888, 0.8274, 0.5221], ["O", 0.9302, 0.78, 0.9596], ["O", 0.2548, 0.2422, 0.4829], ["La", 0.1695, 0.3295, 0.8167], ["O", 0.8146, 0.9975, 0.5575], ["O", 0.2333, 0.4855, 0.5574], ["La", 0.634, 0.5408, 0.818], ["O", 0.9969, 0.2919, 0.9562], ["O", 0.6739, 0.0763, 0.6301], ["O", 0.8327, 0.2817, 0.8751], ["O", 0.1637, 0.2629, 0.6976], ["O", 0.2384, 0.4587, 0.9469], ["La", 0.1614, 0.9409, 0.8125], ["O", 0.1556, 0.5524, 0.6502], ["La", 0.6439, 0.6858, 0.7052], ["O", 0.407, 0.5571, 0.8192], ["O", 0.6636, 0.444, 0.6697], ["O", 0.0649, 0.7301, 0.8098], ["La", 0.3886, 0.5319, 0.8956]]}, "definitions": "The barrier for holes is the channel's valence edge less the insulator's, and that for electrons is the insulator's conduction edge less the channel's. By our own rule, the glass's valence edge passes over one filled level for every 20 anions, which in oxides usually puts it 0.2 to 0.7 eV under the highest, and with nitrogen can put it further. Its conduction edge passes over up to as many empty levels that are spread over fewer than ten atoms.", "run_times": ["r²SCAN and HSE06 on the channel's crystal in our DFT code (8 atoms): 120 s on 16 vCPUs (Intel Xeon).", "melt, quench and vibrations of the glass with PET-MAD, 6 runs (91 atoms): 1,679 to 1,784 s each on 4 vCPUs (AMD EPYC).", "r²SCAN relaxation of the glass in our DFT code, 6 runs (91 atoms): 136 to 759 s each on 16 vCPUs (AMD EPYC, Intel Xeon).", "levels of the glass in our DFT code, once with HSE06 and twice with dielectric-dependent PBE0, 6 runs (91 atoms): 269 to 463 s each on 16 vCPUs (AMD EPYC, Intel Xeon).", "melt and quench of the insulator on the channel with PET-MAD, 10 runs (208 atoms): 804 to 1,732 s each on 16 vCPUs (AMD EPYC, Intel Xeon).", "r²SCAN relaxation of the stack in our DFT code, 10 runs (208 atoms): 160 to 319 s each on 16 vCPUs (AMD EPYC, Intel Xeon)."]}